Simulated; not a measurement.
{"formula": "Sr5P4", "space_group": "Cmce", "property": "Seebeck coefficient against doping and temperature", "of": {"carriers": "electrons"}, "method": {"name": "Boltzmann equation at a constant relaxation time, on HSE06's bands with spin–orbit coupling, as our own script fitted them to its levels and r²SCAN's", "program": "The DFT code and BoltzTraP2 26.3.1", "known_error": "In our only tests with gaps over 1 eV in r²SCAN, on three oxides and TiCoSb, whose gaps reach 2.2 eV, it fell short of all 14 measured coefficients, typically by a third."}, "notes": ["BoltzTraP2 interpolated the bands from 387 k-points that symmetry leaves distinct, and misses further points near the edges by about 2 meV.", "Each mass is that of one parabolic band with as many electrons and the same conductivity or Seebeck coefficient.", "While one sign of carrier conducts, the coefficient depends on how the relaxation time changes with energy, and not on its length. The second set of values has scattering in proportion to the density of states, which in doped crystals missed measurements by more, nearly always falling short, and sometimes had the wrong sign.", "The highest power factor is sought among the dopings of 10¹⁷ to 10²¹ per cm³ that give the coefficient the carriers' own sign, and leave the Fermi level within 0.5 eV of the gap.", "Doping only moves the Fermi level in the static crystal's bands, which is crude at 10²¹ per cm³. Phonon drag and polarons are left out, and whether the crystal can be so doped or so heated isn't calculated."], "caution": "Some of these results are doubtful; see the notes after them.", "structure": {"cell": {"a": 15.729, "b": 7.918, "c": 7.963}, "sites": [["Sr", "4a", 0, 0, 0], ["Sr", "16g", 0.147, 0.1686, 0.3365], ["P", "8d", 0.1963, 0, 0], ["P", "8f", 0, 0.103, 0.6025]], "relaxed_in": "r²SCAN+rVV10", "starting_structure": "a guess, made by putting other elements into another crystal's structure, and relaxing or resizing it with learned potentials"}, "values": {"net_doping_per_cm3": [1e+18, 1e+19, 1e+20, 1e+21], "seebeck_coefficient_microvolt_per_K": {"300 K": [-696, -498, -303, -122], "600 K": [-757, -558, -360, -160], "900 K": [-774, -579, -380, -177]}, "seebeck_coefficient_with_scattering_by_density_of_states_microvolt_per_K": {"300 K": [-636, -439, -253, -133], "600 K": [-758, -560, -364, -179], "900 K": [-783, -598, -401, -204]}, "seebeck_coefficient_by_axis_microvolt_per_K": {"a": {"300 K": [-615, -417, -219, -22], "600 K": [-674, -476, -277, -79], "900 K": [-710, -513, -315, -121]}, "b": {"300 K": [-705, -507, -312, -127], "600 K": [-761, -563, -364, -163], "900 K": [-778, -582, -383, -180]}, "c": {"300 K": [-695, -497, -302, -121], "600 K": [-756, -557, -359, -159], "900 K": [-773, -578, -379, -176]}}, "conductivity_over_relaxation_time_1e18_per_ohm_m_s": {"300 K": [0.028, 0.27, 2.7, 24], "600 K": [0.024, 0.24, 2.4, 23], "900 K": [0.022, 0.22, 2.2, 21]}, "conductivity_over_relaxation_time_by_axis_1e18_per_ohm_m_s": {"a": {"300 K": [0.0035, 0.035, 0.31, 1.4], "600 K": [0.0015, 0.015, 0.15, 0.9], "900 K": [0.001, 0.0099, 0.096, 0.7]}, "b": {"300 K": [0.036, 0.36, 3.6, 34], "600 K": [0.033, 0.33, 3.3, 32], "900 K": [0.031, 0.31, 3.1, 30]}, "c": {"300 K": [0.043, 0.43, 4.2, 38], "600 K": [0.037, 0.37, 3.7, 35], "900 K": [0.034, 0.34, 3.4, 33]}}, "undoped_seebeck_coefficient_microvolt_per_K": {"900 K": 9}, "undoped_seebeck_coefficient_with_scattering_by_density_of_states_microvolt_per_K": {"900 K": 586}, "undoped_seebeck_coefficient_by_axis_microvolt_per_K": {"a": {"900 K": 7}, "b": {"900 K": -124}, "c": {"900 K": 104}}, "undoped_conductivity_over_relaxation_time_1e18_per_ohm_m_s": {"900 K": 0.0017}, "undoped_conductivity_over_relaxation_time_by_axis_1e18_per_ohm_m_s": {"a": {"900 K": 6.9e-05}, "b": {"900 K": 0.0021}, "c": {"900 K": 0.003}}, "undoped_carriers_of_each_sign_per_cm3": {"900 K": 3.6e+16}, "fermi_level_above_the_conduction_band_bottom_eV": {"300 K": [-0.14, -0.08, -0.02, 0.06], "600 K": [-0.34, -0.22, -0.1, 0.04], "900 K": [-0.55, -0.37, -0.19, 0.01]}, "conductivity_mass_in_electron_masses": {"300 K": [1.0, 1.0, 1.0, 1.2], "600 K": [1.2, 1.2, 1.2, 1.2], "900 K": [1.3, 1.3, 1.3, 1.3]}, "seebeck_mass_in_electron_masses": {"300 K": [4.8, 4.8, 4.8, 4.6], "600 K": [3.8, 3.8, 3.8, 3.3], "900 K": [3.0, 3.0, 3.0, 2.6]}, "highest_power_factor_over_relaxation_time_1e10_W_per_m_K2_s": {"300 K": 40, "600 K": 59, "900 K": 67}, "doping_at_that_power_factor_per_cm3": {"300 K": 6e+20, "600 K": 8e+20, "900 K": 9e+20}, "seebeck_coefficient_at_that_power_factor_microvolt_per_K": {"300 K": -164, "600 K": -184, "900 K": -191}, "gap_of_these_bands_eV": 1.49}, "ground_state": {"method": "r²SCAN+rVV10", "program": "dft", "energy_above_hull_meV_per_atom": 0, "magnetic_order": "none"}, "notes_on_the_results": {"notes": ["The bands are r²SCAN's, corrected by a fit to HSE06's own levels at 38 k-points. Near the edges the fit misses a point that is left out of it by about 4 meV, on average.", "The bands have a gap of 1.49 eV, against a gap of 1.06 eV in r²SCAN with spin–orbit coupling.", "Within 0.3 eV of their bottom, the conduction bands have minima at the zone-boundary point k = (0, 0, 0.5) (one valley, shared by 2 bands), at a point near k = (0, 0.5, 0) (2 valleys) and at the zone-boundary point k = (0.5, 0.5, 0) (2 valleys, 0.05 eV higher). Here k is in the reciprocal axes of the conventional cell. Valleys with a barrier of under 15 meV between them count as one.", "At 900 K and light doping, the undoped crystal's own electrons and holes shrink the second set's values, which then hang on the gap.", "The undoped values hang on the gap, and the coefficient above all on the assumption that electrons and holes have the same relaxation time. At 900 K they hold only for a perfect crystal, since a real one's defects can outnumber so few carriers. At 300 and 600 K the gap is too wide for the sums to give them.", "The values without an axis are for grains of all orientations side by side. It can conduct under 5% as well along a as it does at best, so the coefficient there is of little use, and a few carriers of the other sign can set it.", "The remaining notes are on the crystal's structure and ground state.", "At its size, the gap in r²SCAN+rVV10 is typically 20 to 40% too narrow, by our tests, and can be under half the real one."]}, "run_times": {"this_property": ["r²SCAN single point, 2 runs (18 atoms): 13 s (3×3×3 k-mesh) and 26 s (90 k-points) on 4 vCPUs (AMD EPYC).", "r²SCAN single point with band energies, 2 runs (18 atoms, 3×3×3 k-mesh): 10 s (bands at 37 k-points) and 12 s (bands at 52 k-points) on 16 vCPUs (AMD EPYC).", "r²SCAN single point with band energies (18 atoms, 3×3×3 k-mesh, bands at 11 k-points): 16 s on 4 vCPUs (AMD EPYC).", "r²SCAN+SOC single point with band energies, 8 runs (18 atoms, 3×3×3 k-mesh): from 28 s (bands at 24 k-points) to 3.2 min (bands at 86 k-points) on 16 vCPUs (Intel Xeon), summing to 12 min.", "Gaussian-process model of a hybrid's correction to the bands, 3 runs: 2 to 4 s each on 4 vCPUs (AMD EPYC), summing to 9 s.", "HSE06+SOC single point with band energies, 5 runs (18 atoms, 3×3×3 k-mesh, bands at 6 k-points, light settings): 2.2 to 4.7 min each on 32 vCPUs (Intel Xeon), summing to 15 min.", "BoltzTraP2, band interpolation and Boltzmann transport (18 atoms, 16 bands, 387 irreducible k-points): 5 s on 4 vCPUs (AMD EPYC).", "BoltzTraP2, band interpolation and search for valleys (18 atoms, 16 bands, 387 irreducible k-points): 3 s on 4 vCPUs (AMD EPYC).", "Together these used 11 vCPU-hours."]}}